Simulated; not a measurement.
{"formula": "Y2VO4(AsO4)", "space_group": "I-4m2", "property": "lattice thermal conductivity", "of": {"temperature_K": 600}, "method": {"name": "the phonons' Boltzmann equation with three-phonon, four-phonon and isotope scattering, and wave-like tunnelling between branches, on forces from r²SCAN", "program": "The DFT code, phono3py 4.13 and FourPhonon 1.3, with our own scripts for the force constants", "known_error": "In our test of r²SCAN near 300 K on 44 crystals that are bonded in three dimensions, it lay typically 13% above single crystals' measured values and 50% above polycrystals', and one in ten was off by a factor of 2."}, "notes": ["The crystal is taken as perfectly ordered, and any mixing of its elements on one kind of site, as in a solid solution, would usually lower the conductivity, and greatly if their masses differ widely.", "The conductivity is a mean over directions, for the perfect lattice as it is at 0 K, whether or not that survives to this temperature.", "The force constants were fitted to the forces in 118 randomly displaced supercells, with Born charges found by perturbation theory with r²SCAN.", "The strongest bonds set the cubic forces' share, which says little of a loosely held atom.", "The carriers' medians are weighted by the heat that each mode carries, and that of the free path needn't be the product of the other two. These medians follow whichever modes still carry the heat, so more scattering can raise them.", "Branches are counted from the lowest at each wavevector.", "The phonons' mesh has 686 wavevectors, and a listed mode's share of the heat is that of all its equivalent wavevectors together. The modes nearest Γ also stand for the longer waves that the mesh misses, so their shares, and those of the lowest frequencies, depend on the mesh.", "Tunnelling between branches is in the conductivity, and is left out of the shares of the heat and of the medians.", "An element's sites are numbered in the order in which the structure lists them.", "Wavevectors q are in the reciprocal axes of the conventional cell.", "The remaining notes are on the crystal's structure and ground state.", "In our tests on thirteen oxides of pentavalent V, the gap in r²SCAN was from 13% narrower than the measured one to 30% wider, and more often wider."], "structure": {"cell": {"a": 7.099, "c": 6.291}, "sites": [["Y", "2a", 0, 0, 0], ["Y", "2c", 0, 0.5, 0.25], ["V", "2b", 0, 0, 0.5], ["As", "2d", 0, 0.5, 0.75], ["O", "8i", 0.1837, 0, 0.6747], ["O", "8i", 0.3187, 0, 0.0765]], "relaxed_in": "r²SCAN", "starting_structure": "a calculated one, made by putting other elements into a structure from the Materials Project or the Crystallography Open Database and relaxing it with the learned potential PET-OMat"}, "values": {"conductivity_W_per_m_K": 4.8, "conductivity_by_axis_W_per_m_K": {"a": 4.2, "b": 4.2, "c": 5.9}, "isotopically_pure_conductivity_W_per_m_K": 4.8, "conductivity_in_100_nm_grains_W_per_m_K": 3.9, "conductivity_by_axis_within_one_100_nm_grain_W_per_m_K": {"a": 3.4, "b": 3.4, "c": 4.9}, "frequency_below_which_heat_is_carried_in_100_nm_grains_cm-1": {"50%": 86, "90%": 212}, "percent_of_heat_by_the_lowest_three_branches_in_100_nm_grains": 71, "lattice_thermal_diffusivity_mm2_per_s": 1.7, "isochoric_heat_capacity_MJ_per_m3_K": 2.84, "heat_carriers": {"median_free_path_nm": 14, "median_speed_km_per_s": 3.5, "median_lifetime_ps": 3.9, "percent_of_heat_capacity_that_carries_half_the_heat": 1.3}, "frequency_below_which_heat_is_carried_cm-1": {"50%": 76, "90%": 199}, "percent_of_heat_by_frequency_cm-1": {"0 to 50": 23, "50 to 100": 44, "100 to 150": 14, "150 to 200": 9, "200 to 250": 3, "250 to 300": 2, "over 300": 5}, "percent_of_heat_by_branch": {"1": 34, "2": 24, "3": 18, "4": 2, "5": 2, "6": 2, "7 to 36": 17}, "modes_that_carry_the_most_heat": [{"branch": 3, "at": "q = (1/7, 0, 1/7)", "equivalent_wavevectors": 8, "frequency_cm-1": 75, "speed_km_per_s": 7.4, "lifetime_ps": 5.9, "percent_of_heat": 3.8}, {"branch": 1, "at": "q = (1/7, 0, 0)", "equivalent_wavevectors": 4, "frequency_cm-1": 13, "speed_km_per_s": 2.0, "lifetime_ps": 130, "percent_of_heat": 3.2}, {"branch": 2, "at": "q = (1/7, 0, 0)", "equivalent_wavevectors": 4, "frequency_cm-1": 24, "speed_km_per_s": 3.5, "lifetime_ps": 39, "percent_of_heat": 3.1}, {"branch": 3, "at": "q = (1/7, 0, 0)", "equivalent_wavevectors": 4, "frequency_cm-1": 49, "speed_km_per_s": 7.1, "lifetime_ps": 9.4, "percent_of_heat": 3.0}, {"branch": 1, "at": "q = (1/7, 0, 1/7)", "equivalent_wavevectors": 8, "frequency_cm-1": 30, "speed_km_per_s": 3.2, "lifetime_ps": 22, "percent_of_heat": 2.8}, {"branch": 3, "at": "q = (1/7, 1/7, 1/7)", "equivalent_wavevectors": 8, "frequency_cm-1": 82, "speed_km_per_s": 6.9, "lifetime_ps": 5.3, "percent_of_heat": 2.6}, {"branch": 1, "at": "q = (2/7, 1/7, 1/7)", "equivalent_wavevectors": 16, "frequency_cm-1": 56, "speed_km_per_s": 4.3, "lifetime_ps": 6.3, "percent_of_heat": 2.0}, {"branch": 3, "at": "q = (0, 0, 1/7)", "equivalent_wavevectors": 2, "frequency_cm-1": 64, "speed_km_per_s": 8.2, "lifetime_ps": 7.7, "percent_of_heat": 2.0}], "heat_capacity_weighted_anharmonic_linewidth_percent_of_frequency": 3.5, "cubic_forces_at_classical_thermal_displacements_percent_of_harmonic": 20, "four_phonon_percent_of_heat_carrying_phonons_scattering": 12, "tunnelling_percent_of_conductivity": 13}, "ground_state": {"method": "r²SCAN", "program": "dft", "energy_above_hull_meV_per_atom": 0, "magnetic_order": "none"}, "notes_on_the_results": {"notes": ["The conductivity would be 15% higher without four-phonon scattering, and 1% higher in the relaxation-time approximation.", "Our own correction for the longest sound waves, which phono3py's mesh samples poorly, gives 10% of the conductivity.", "The grains' walls are taken to scatter every phonon. The conductivity in grains includes 0.61 W/(m K) of tunnelling, which was calculated again with the walls' scattering added to the modes' widths. The values by axis within one grain include tunnelling.", "Tunnelling isn't calculated again for the mean values without four-phonon scattering and with one isotope of each element, but is held at 0.61 W/(m K).", "By the fitted force constants, the lowest optical mode at Γ is 91 cm⁻¹, moving the atoms mostly perpendicular to c, with 100% of its kinetic energy on O (55% on O1 and 45% on O2); and the lowest mode of the waves that double the cell, at the zone-boundary point q = (0, 0, 1), is 63 cm⁻¹, moving the atoms mostly perpendicular to c, with 47% of its kinetic energy on Y (25% on Y1 and 22% on Y2), 24% on O (12% on O2 and 12% on O1), 17% on As and 12% on V. A mode can be low because its atoms are heavy, so these shares needn't show which atom is held most loosely.", "A separate calculation of its harmonic spectrum, by frozen waves, found no imaginary mode at its own wavevectors."]}, "run_times": {"this_property": ["Drawing of randomly displaced supercells: 2 s on 4 vCPUs (AMD EPYC).", "r²SCAN single point, 104 runs: from 9 s (36 atoms, 4 k-points) to 24 s (60 atoms, 4 k-points) on 4 vCPUs (AMD EPYC), summing to 28 min.", "r²SCAN single point, 18 runs (60 atoms): from 8 s to 11 s (both of those: 2×2×2 k-mesh) on 16 vCPUs (AMD EPYC), summing to 2.9 min.", "r²SCAN DFPT permittivity and Born charges with their ground state (12 atoms, 4×4×4 k-mesh, further k-points of its own for the field's response): 18 s on 4 vCPUs (AMD EPYC).", "phono3py and FourPhonon, phonon Boltzmann transport with three-phonon scattering and randomly sampled four-phonon processes, after a fit of force constants to given forces (12 atoms, 686 three-phonon q-points): 3.1 min on 16 vCPUs (AMD EPYC).", "Together these used 3.5 vCPU-hours."]}}